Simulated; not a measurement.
{"material": "amorphous Pr₀.₇Al₀.₃O₁.₅ on 4H-SiC", "family": "amorphous insulators on GaN and silicon carbide", "design": {"channel": "4H-SiC", "host": "Pr", "guest": "Al", "share": 0.3, "nitrogen": 0}, "what": "one periodic stack of amorphous Pr₀.₇Al₀.₃O₁.₅ and 4H-SiC(0001), with two interfaces", "formula": "Al12Pr28C120H24O72Si120", "method": "Quenched from the melt with the learned potential PET-MAD, and partly relaxed in r²SCAN (our DFT code) with the channel's inner planes held. The barriers use this stack's line-up, HSE06 edges for the channel, and dielectric-dependent PBE0 edges for the vibrating glass. The channel is two mirrored halves, whose backs are capped with hydrogen and face each other across a gap.", "check_against_measurements": {"summary": "Barriers for holes were compared with 18 photoemission values from three groups, mostly of simple oxides on GaN. A change of insulator within one group's values was 0.63 eV off, against 1.03 eV for predicting no change, but among the metal oxides alone it was hardly better than predicting no change. Barriers for electrons failed the same check (1.6 eV off, no better than no change), and oxynitrides, the interface's own dipole and the other properties are unchecked.", "properties": {"barrier for holes": {"bar": "missed, with an error in a change of 0.63 eV, where 0.5 was allowed and predicting no change gives 1.03", "least_change_taken_as_resolved": "0.65 eV"}}, "failed": {"barrier for electrons": "an error in a change of 1.63 eV, against a bar of 0.50 and 1.60 for predicting no change"}}, "known_limit": "Against 12 measured cases on GaN and SiC, ten of this method's conduction edges were within about 0.8 eV, as often high as low. MgO's was about 3 eV too low, and that of an oxide of Al and Ti 1.5 eV too high. So a change in the barrier for electrons between insulators was no better than predicting none. Where our DFT code holds a lanthanide's 4f shell in the core, it uses pslibrary's PAW files with an added f projector. That projector was set by agreement with VASP, so a repeat in VASP isn't wholly independent.", "caveats": ["The learned potential treated Pr as La. DFT has Pr with its 4f shell in the core, so the edges leave out any 4f levels.", "By our own rule, a cell is partly crystallised if its cations' strongest Bragg peak is over half a perfect crystal's. Glassy ones have 0.15 to 0.4 of it, and some lie between.", "The hybrid's gaps of these glasses can miss those of real films by about 2 eV either way. Silica's is 9.9 eV against a measured 8.9 (Afanas'ev and Stesmans, 2000), and MgO's barriers on GaN are 2.3 eV for holes and 0.1 for electrons, against a measured 1.2 and 2.8 (Supardan and colleagues, 2019)."], "quench_ps": 13.8, "partly_crystallised": false, "strongest_bragg_peak_of_the_cations": 0.285, "barriers_ev": {"electrons": 0.494, "holes": 1.713}, "r2scan_gap_at_one_k_point_ev": 2.665, "largest_force_left_ev_angstrom": 0.07, "structure_from_learned_potential": {"lattice_angstrom": [[9.228, 5.328, 0.0], [-9.228, 5.328, 0.0], [0.0, 0.0, 47.43]], "sites_fractional": [["Si", 0.998, 0.499, 0.5788], ["Si", 0.1695, 0.8391, 0.5788], ["Si", 0.0022, 0.0034, 0.578], ["Si", 0.1624, 0.3347, 0.5775], ["Si", 0.3335, 0.6694, 0.5774], ["Si", 0.3337, 0.1702, 0.5772], ["Si", 0.4997, 0.5008, 0.5772], ["Si", 0.6681, 0.8354, 0.5782], ["Si", 0.5021, 0.0048, 0.5763], ["Si", 0.6656, 0.332, 0.5772], ["Si", 0.8352, 0.6693, 0.5795], ["Si", 0.8311, 0.1646, 0.5773], ["C", 0.1657, 0.6682, 0.5655], ["C", 0.3344, 0.004, 0.5646], ["C", 0.1673, 0.1701, 0.5645], ["C", 0.3324, 0.5017, 0.5649], ["C", 0.5013, 0.8353, 0.5645], ["C", 0.5002, 0.3351, 0.564], ["C", 0.6676, 0.6682, 0.5657], ["C", 0.8334, 0.9991, 0.5645], ["C", 0.6674, 0.1681, 0.5636], ["C", 0.8332, 0.5018, 0.5655], ["C", 0.001, 0.8347, 0.5654], ["C", 0.9977, 0.3339, 0.5646], ["Si", 0.1661, 0.6668, 0.5251], ["Si", 0.3332, 0.0007, 0.5246], ["Si", 0.1667, 0.1672, 0.5246], ["Si", 0.333, 0.5002, 0.5247], ["Si", 0.5005, 0.8336, 0.5245], ["Si", 0.4999, 0.3335, 0.5244], ["Si", 0.6671, 0.6671, 0.525], ["Si", 0.8331, 0.9995, 0.5247], ["Si", 0.6668, 0.167, 0.5242], ["Si", 0.8336, 0.5007, 0.5251], ["Si", 0.9999, 0.8331, 0.5252], ["Si", 0.9996, 0.3335, 0.5247], ["C", 0.1667, 0.5, 0.5115], ["C", 0.3333, 0.8333, 0.5115], ["C", 0.1667, 1.0, 0.5115], ["C", 0.3333, 0.3333, 0.5115], ["C", 0.5, 0.6667, 0.5115], ["C", 0.5, 0.1667, 0.5115], ["C", 0.6667, 0.5, 0.5115], ["C", 0.8333, 0.8333, 0.5115], ["C", 0.6667, 1.0, 0.5115], ["C", 0.8333, 0.3333, 0.5115], ["C", 0.0, 0.6667, 0.5115], ["C", 0.0, 0.1667, 0.5115], ["Si", 0.1667, 0.5, 0.4716], ["Si", 0.3333, 0.8333, 0.4716], ["Si", 0.1667, 1.0, 0.4716], ["Si", 0.3333, 0.3333, 0.4716], ["Si", 0.5, 0.6667, 0.4716], ["Si", 0.5, 0.1667, 0.4716], ["Si", 0.6667, 0.5, 0.4716], ["Si", 0.8333, 0.8333, 0.4716], ["Si", 0.6667, 1.0, 0.4716], ["Si", 0.8333, 0.3333, 0.4716], ["Si", 0.0, 0.6667, 0.4716], ["Si", 0.0, 0.1667, 0.4716], ["C", 0.1667, 0.6667, 0.4583], ["C", 0.3333, 0.0, 0.4583], ["C", 0.1667, 0.1667, 0.4583], ["C", 0.3333, 0.5, 0.4583], ["C", 0.5, 0.8333, 0.4583], ["C", 0.5, 0.3333, 0.4583], ["C", 0.6667, 0.6667, 0.4583], ["C", 0.8333, 0.0, 0.4583], ["C", 0.6667, 0.1667, 0.4583], ["C", 0.8333, 0.5, 0.4583], ["C", 0.0, 0.8333, 0.4583], ["C", 0.0, 0.3333, 0.4583], ["Si", 0.1667, 0.6667, 0.4185], ["Si", 0.3333, 0.0, 0.4185], ["Si", 0.1667, 0.1667, 0.4185], ["Si", 0.3333, 0.5, 0.4185], ["Si", 0.5, 0.8333, 0.4185], ["Si", 0.5, 0.3333, 0.4185], ["Si", 0.6667, 0.6667, 0.4185], ["Si", 0.8333, 0.0, 0.4185], ["Si", 0.6667, 0.1667, 0.4185], ["Si", 0.8333, 0.5, 0.4185], ["Si", 0.0, 0.8333, 0.4185], ["Si", 0.0, 0.3333, 0.4185], ["C", 1.0, 0.5, 0.4054], ["C", 0.1667, 0.8333, 0.4054], ["C", 0.0, 0.0, 0.4054], ["C", 0.1667, 0.3333, 0.4054], ["C", 0.3333, 0.6667, 0.4054], ["C", 0.3333, 0.1667, 0.4054], ["C", 0.5, 0.5, 0.4054], ["C", 0.6667, 0.8333, 0.4054], ["C", 0.5, 1.0, 0.4054], ["C", 0.6667, 0.3333, 0.4054], ["C", 0.8333, 0.6667, 0.4054], ["C", 0.8333, 0.1667, 0.4054], ["Si", 1.0, 0.5, 0.3654], ["Si", 0.1667, 0.8333, 0.3654], ["Si", 0.0, 0.0, 0.3654], ["Si", 0.1667, 0.3333, 0.3654], ["Si", 0.3333, 0.6667, 0.3654], ["Si", 0.3333, 0.1667, 0.3654], ["Si", 0.5, 0.5, 0.3654], ["Si", 0.6667, 0.8333, 0.3654], ["Si", 0.5, 1.0, 0.3654], ["Si", 0.6667, 0.3333, 0.3654], ["Si", 0.8333, 0.6667, 0.3654], ["Si", 0.8333, 0.1667, 0.3654], ["C", 0.1667, 0.6667, 0.3521], ["C", 0.3333, 0.0, 0.3521], ["C", 0.1667, 0.1667, 0.3521], ["C", 0.3333, 0.5, 0.3521], ["C", 0.5, 0.8333, 0.3521], ["C", 0.5, 0.3333, 0.3521], ["C", 0.6667, 0.6667, 0.3521], ["C", 0.8333, 0.0, 0.3521], ["C", 0.6667, 0.1667, 0.3521], ["C", 0.8333, 0.5, 0.3521], ["C", 0.0, 0.8333, 0.3521], ["C", 0.0, 0.3333, 0.3521], ["H", 0.1667, 0.6667, 0.3296], ["H", 0.3333, 0.0, 0.3296], ["H", 0.1667, 0.1667, 0.3296], ["H", 0.3333, 0.5, 0.3296], ["H", 0.5, 0.8333, 0.3296], ["H", 0.5, 0.3333, 0.3296], ["H", 0.6667, 0.6667, 0.3296], ["H", 0.8333, 0.0, 0.3296], ["H", 0.6667, 0.1667, 0.3296], ["H", 0.8333, 0.5, 0.3296], ["H", 0.0, 0.8333, 0.3296], ["H", 0.0, 0.3333, 0.3296], ["Si", 0.9934, 0.4985, 0.998], ["Si", 0.1636, 0.8316, 0.0019], ["Si", 0.9993, 0.0005, 0.0007], ["Si", 0.1663, 0.3345, 0.9986], ["Si", 0.3339, 0.6664, 0.0007], ["Si", 0.332, 0.1645, 0.9994], ["Si", 0.5001, 0.5017, 0.0021], ["Si", 0.6667, 0.8357, 0.0018], ["Si", 0.5007, 0.0013, 0.0033], ["Si", 0.6672, 0.3335, 0.9988], ["Si", 0.8338, 0.668, 0.9995], ["Si", 0.8318, 0.165, 0.9987], ["C", 0.1643, 0.6632, 0.0123], ["C", 0.3316, 0.9989, 0.0139], ["C", 0.1664, 0.1675, 0.0126], ["C", 0.332, 0.4997, 0.0138], ["C", 0.4993, 0.8325, 0.0146], ["C", 0.4997, 0.3325, 0.0125], ["C", 0.6685, 0.6694, 0.0134], ["C", 0.8331, 0.0013, 0.0133], ["C", 0.6689, 0.1694, 0.0135], ["C", 0.8312, 0.5008, 0.0127], ["C", 0.9981, 0.8334, 0.0141], ["C", 0.9974, 0.3331, 0.0115], ["Si", 0.1658, 0.6653, 0.0529], ["Si", 0.3327, 0.0001, 0.0536], ["Si", 0.1668, 0.1671, 0.0528], ["Si", 0.3325, 0.4996, 0.0534], ["Si", 0.4998, 0.8327, 0.054], ["Si", 0.5, 0.3329, 0.0529], ["Si", 0.6675, 0.6674, 0.0534], ["Si", 0.8334, 0.0006, 0.0533], ["Si", 0.668, 0.1681, 0.0532], ["Si", 0.833, 0.5, 0.0527], ["Si", 0.9994, 0.8332, 0.0535], ["Si", 0.9992, 0.3333, 0.0523], ["C", 0.1667, 0.5, 0.0662], ["C", 0.3333, 0.8333, 0.0662], ["C", 0.1667, 1.0, 0.0662], ["C", 0.3333, 0.3333, 0.0662], ["C", 0.5, 0.6667, 0.0662], ["C", 0.5, 0.1667, 0.0662], ["C", 0.6667, 0.5, 0.0662], ["C", 0.8333, 0.8333, 0.0662], ["C", 0.6667, 1.0, 0.0662], ["C", 0.8333, 0.3333, 0.0662], ["C", 0.0, 0.6667, 0.0662], ["C", 0.0, 0.1667, 0.0662], ["Si", 0.1667, 0.5, 0.1062], ["Si", 0.3333, 0.8333, 0.1062], ["Si", 0.1667, 1.0, 0.1062], ["Si", 0.3333, 0.3333, 0.1062], ["Si", 0.5, 0.6667, 0.1062], ["Si", 0.5, 0.1667, 0.1062], ["Si", 0.6667, 0.5, 0.1062], ["Si", 0.8333, 0.8333, 0.1062], ["Si", 0.6667, 1.0, 0.1062], ["Si", 0.8333, 0.3333, 0.1062], ["Si", 0.0, 0.6667, 0.1062], ["Si", 0.0, 0.1667, 0.1062], ["C", 0.1667, 0.6667, 0.1195], ["C", 0.3333, 0.0, 0.1195], ["C", 0.1667, 0.1667, 0.1195], ["C", 0.3333, 0.5, 0.1195], ["C", 0.5, 0.8333, 0.1195], ["C", 0.5, 0.3333, 0.1195], ["C", 0.6667, 0.6667, 0.1195], ["C", 0.8333, 0.0, 0.1195], ["C", 0.6667, 0.1667, 0.1195], ["C", 0.8333, 0.5, 0.1195], ["C", 0.0, 0.8333, 0.1195], ["C", 0.0, 0.3333, 0.1195], ["Si", 0.1667, 0.6667, 0.1593], ["Si", 0.3333, 0.0, 0.1593], ["Si", 0.1667, 0.1667, 0.1593], ["Si", 0.3333, 0.5, 0.1593], ["Si", 0.5, 0.8333, 0.1593], ["Si", 0.5, 0.3333, 0.1593], ["Si", 0.6667, 0.6667, 0.1593], ["Si", 0.8333, 0.0, 0.1593], ["Si", 0.6667, 0.1667, 0.1593], ["Si", 0.8333, 0.5, 0.1593], ["Si", 0.0, 0.8333, 0.1593], ["Si", 0.0, 0.3333, 0.1593], ["C", 1.0, 0.5, 0.1724], ["C", 0.1667, 0.8333, 0.1724], ["C", 0.0, 0.0, 0.1724], ["C", 0.1667, 0.3333, 0.1724], ["C", 0.3333, 0.6667, 0.1724], ["C", 0.3333, 0.1667, 0.1724], ["C", 0.5, 0.5, 0.1724], ["C", 0.6667, 0.8333, 0.1724], ["C", 0.5, 1.0, 0.1724], ["C", 0.6667, 0.3333, 0.1724], ["C", 0.8333, 0.6667, 0.1724], ["C", 0.8333, 0.1667, 0.1724], ["Si", 1.0, 0.5, 0.2123], ["Si", 0.1667, 0.8333, 0.2123], ["Si", 0.0, 0.0, 0.2123], ["Si", 0.1667, 0.3333, 0.2123], ["Si", 0.3333, 0.6667, 0.2123], ["Si", 0.3333, 0.1667, 0.2123], ["Si", 0.5, 0.5, 0.2123], ["Si", 0.6667, 0.8333, 0.2123], ["Si", 0.5, 1.0, 0.2123], ["Si", 0.6667, 0.3333, 0.2123], ["Si", 0.8333, 0.6667, 0.2123], ["Si", 0.8333, 0.1667, 0.2123], ["C", 0.1667, 0.6667, 0.2256], ["C", 0.3333, 0.0, 0.2256], ["C", 0.1667, 0.1667, 0.2256], ["C", 0.3333, 0.5, 0.2256], ["C", 0.5, 0.8333, 0.2256], ["C", 0.5, 0.3333, 0.2256], ["C", 0.6667, 0.6667, 0.2256], ["C", 0.8333, 0.0, 0.2256], ["C", 0.6667, 0.1667, 0.2256], ["C", 0.8333, 0.5, 0.2256], ["C", 0.0, 0.8333, 0.2256], ["C", 0.0, 0.3333, 0.2256], ["H", 0.1667, 0.6667, 0.2482], ["H", 0.3333, 0.0, 0.2482], ["H", 0.1667, 0.1667, 0.2482], ["H", 0.3333, 0.5, 0.2482], ["H", 0.5, 0.8333, 0.2482], ["H", 0.5, 0.3333, 0.2482], ["H", 0.6667, 0.6667, 0.2482], ["H", 0.8333, 0.0, 0.2482], ["H", 0.6667, 0.1667, 0.2482], ["H", 0.8333, 0.5, 0.2482], ["H", 0.0, 0.8333, 0.2482], ["H", 0.0, 0.3333, 0.2482], ["O", 0.5731, 0.9659, 0.917], ["O", 0.627, 0.9997, 0.8523], ["O", 0.8259, 0.1563, 0.6111], ["Pr", 0.3388, 0.9504, 0.9336], ["O", 0.7693, 0.6567, 0.6812], ["O", 0.6575, 0.7412, 0.7659], ["O", 0.3371, 0.1568, 0.9652], ["Pr", 0.4282, 0.0961, 0.6508], ["O", 0.2161, 0.5847, 0.7674], ["O", 0.5805, 0.3767, 0.7372], ["O", 0.9158, 0.392, 0.9121], ["O", 0.3099, 0.7985, 0.7135], ["Pr", 0.6347, 0.6204, 0.7242], ["O", 0.9309, 0.6382, 0.8012], ["O", 0.1485, 0.8288, 0.9674], ["O", 0.382, 0.4311, 0.7151], ["O", 0.9974, 0.4935, 0.6136], ["O", 0.347, 0.6877, 0.6124], ["O", 0.4868, 0.4847, 0.6123], ["Pr", 0.4478, 0.7682, 0.8809], ["O", 0.9914, 0.9854, 0.966], ["Pr", 0.7221, 0.6602, 0.8847], ["Pr", 0.1673, 0.4995, 0.9283], ["O", 0.451, 0.8681, 0.6592], ["O", 0.3981, 0.1492, 0.7024], ["Pr", 0.9087, 0.8726, 0.7757], ["Al", 0.937, 0.6736, 0.6911], ["O", 0.5074, 0.5869, 0.8578], ["O", 0.662, 0.0648, 0.732], ["Al", 0.9306, 0.7453, 0.8289], ["Al", 0.5041, 0.9621, 0.8243], ["O", 0.6557, 0.2561, 0.6664], ["Pr", 0.2716, 0.3557, 0.8609], ["O", 0.9643, 0.7122, 0.8633], ["Al", 0.8155, 0.4312, 0.9383], ["O", 0.9435, 0.5215, 0.677], ["Pr", 0.6724, 0.4793, 0.6438], ["O", 0.3632, 0.1885, 0.8479], ["Al", 0.2727, 0.4135, 0.6856], ["O", 0.3445, 0.3436, 0.6608], ["O", 0.3521, 0.6713, 0.9657], ["Pr", 0.359, 0.1808, 0.798], ["Pr", 0.0866, 0.3296, 0.7851], ["O", 0.6742, 0.3359, 0.9641], ["Pr", 0.9028, 0.1121, 0.7183], ["O", 0.9594, 0.9416, 0.7302], ["Pr", 0.98, 0.4955, 0.8662], ["O", 0.9188, 0.3344, 0.7452], ["O", 0.3381, 0.8872, 0.8441], ["Pr", 0.9051, 0.2831, 0.6487], ["O", 0.4943, 0.6268, 0.9165], ["O", 0.8154, 0.139, 0.9637], ["O", 0.9242, 0.0741, 0.7933], ["Al", 0.5079, 0.6711, 0.9513], ["O", 0.168, 0.3384, 0.6125], ["O", 0.0873, 0.3226, 0.6948], ["O", 0.2568, 0.7449, 0.9081], ["Pr", 0.9987, 0.0946, 0.9178], ["Pr", 0.5715, 0.199, 0.867], ["Al", 0.4125, 0.7595, 0.6894], ["O", 0.183, 0.8524, 0.6131], ["O", 0.4721, 0.8161, 0.8028], ["Pr", 0.4417, 0.3404, 0.9316], ["O", 0.9759, 0.4965, 0.9633], ["O", 0.0064, 0.0092, 0.612], ["O", 0.7453, 0.4027, 0.8478], ["O", 0.9753, 0.6743, 0.7269], ["Pr", 0.104, 0.5392, 0.7228], ["O", 0.0853, 0.9133, 0.8197], ["Pr", 0.6885, 0.2704, 0.715], ["O", 0.2053, 0.5213, 0.8749], ["Pr", 0.1923, 0.9411, 0.7245], ["O", 0.0716, 0.8306, 0.6741], ["O", 0.2921, 0.9184, 0.769], ["O", 0.1693, 0.3413, 0.9647], ["Pr", 0.1966, 0.7379, 0.8003], ["Al", 0.0023, 0.8368, 0.9515], ["Pr", 0.1487, 0.6791, 0.6439], ["O", 0.6518, 0.8382, 0.9655], ["O", 0.5688, 0.412, 0.7976], ["Al", 0.5032, 0.8452, 0.6251], ["O", 0.0618, 0.9077, 0.9179], ["Al", 0.6519, 0.999, 0.9497], ["O", 0.399, 0.1386, 0.9027], ["Pr", 0.5293, 0.5981, 0.8079], ["O", 0.3361, 0.1863, 0.6126], ["O", 0.704, 0.4682, 0.9146], ["Pr", 0.8506, 0.0131, 0.8432], ["Pr", 0.4916, 0.8593, 0.7524], ["O", 0.5042, 0.9996, 0.6112], ["O", 0.2618, 0.1752, 0.7512], ["O", 0.8513, 0.0633, 0.6717], ["Pr", 0.8816, 0.8905, 0.6482], ["O", 0.0643, 0.1141, 0.8686], ["O", 0.2861, 0.5834, 0.6779], ["Pr", 0.763, 0.3812, 0.7989], ["O", 0.2891, 0.3709, 0.8101], ["O", 0.8477, 0.6811, 0.9646], ["Al", 0.3198, 0.3367, 0.6252], ["O", 0.5583, 0.137, 0.8114], ["O", 0.8291, 0.6703, 0.6145], ["Al", 0.3949, 0.2796, 0.7263], ["O", 0.7803, 0.7705, 0.8278], ["O", 0.985, 0.3883, 0.8209], ["O", 0.7978, 0.8977, 0.889], ["O", 0.2216, 0.3075, 0.9109], ["O", 0.5488, 0.7652, 0.7099], ["O", 0.6564, 0.3215, 0.6114], ["Pr", 0.1823, 0.9648, 0.8683], ["O", 0.6562, 0.8353, 0.614], ["O", 0.509, 0.5232, 0.9677], ["O", 0.512, 0.0008, 0.9691]]}, "structure_after_r2scan": {"lattice_angstrom": [[9.228, 5.328, 0.0], [-9.228, 5.328, 0.0], [0.0, 0.0, 47.43]], "sites_fractional": [["Si", 0.9997, 0.4987, 0.5793], ["Si", 0.1687, 0.8376, 0.5787], ["Si", 0.0025, 0.003, 0.5779], ["Si", 0.1634, 0.3336, 0.5777], ["Si", 0.334, 0.6688, 0.5774], ["Si", 0.3338, 0.1684, 0.5773], ["Si", 0.5002, 0.5003, 0.5768], ["Si", 0.6692, 0.835, 0.5782], ["Si", 0.5019, 0.0037, 0.576], ["Si", 0.6644, 0.3302, 0.5779], ["Si", 0.8345, 0.6686, 0.5795], ["Si", 0.8314, 0.1647, 0.5776], ["C", 0.1661, 0.6674, 0.5654], ["C", 0.3343, 0.0027, 0.5645], ["C", 0.168, 0.1692, 0.5644], ["C", 0.3327, 0.5012, 0.5648], ["C", 0.5019, 0.8348, 0.5644], ["C", 0.5003, 0.334, 0.564], ["C", 0.6677, 0.6678, 0.5654], ["C", 0.8338, 0.9993, 0.5646], ["C", 0.6673, 0.1677, 0.5637], ["C", 0.8333, 0.5006, 0.5661], ["C", 0.0003, 0.8338, 0.5653], ["C", 0.9987, 0.3334, 0.5649], ["Si", 0.1661, 0.6665, 0.5252], ["Si", 0.3332, 0.0006, 0.5247], ["Si", 0.1669, 0.1671, 0.5247], ["Si", 0.3329, 0.5, 0.5248], ["Si", 0.5007, 0.8335, 0.5246], ["Si", 0.5, 0.3332, 0.5246], ["Si", 0.6673, 0.6671, 0.525], ["Si", 0.8332, 0.9995, 0.5249], ["Si", 0.6669, 0.167, 0.5244], ["Si", 0.8335, 0.5002, 0.5255], ["Si", 0.9997, 0.8329, 0.5253], ["Si", 0.9998, 0.3334, 0.525], ["C", 0.1667, 0.5, 0.5115], ["C", 0.3333, 0.8333, 0.5115], ["C", 0.1667, 1.0, 0.5115], ["C", 0.3333, 0.3333, 0.5115], ["C", 0.5, 0.6667, 0.5115], ["C", 0.5, 0.1667, 0.5115], ["C", 0.6667, 0.5, 0.5115], ["C", 0.8333, 0.8333, 0.5115], ["C", 0.6667, 1.0, 0.5115], ["C", 0.8333, 0.3333, 0.5115], ["C", 0.0, 0.6667, 0.5115], ["C", 0.0, 0.1667, 0.5115], ["Si", 0.1667, 0.5, 0.4716], ["Si", 0.3333, 0.8333, 0.4716], ["Si", 0.1667, 1.0, 0.4716], ["Si", 0.3333, 0.3333, 0.4716], ["Si", 0.5, 0.6667, 0.4716], ["Si", 0.5, 0.1667, 0.4716], ["Si", 0.6667, 0.5, 0.4716], ["Si", 0.8333, 0.8333, 0.4716], ["Si", 0.6667, 1.0, 0.4716], ["Si", 0.8333, 0.3333, 0.4716], ["Si", 0.0, 0.6667, 0.4716], ["Si", 0.0, 0.1667, 0.4716], ["C", 0.1667, 0.6667, 0.4583], ["C", 0.3333, 0.0, 0.4583], ["C", 0.1667, 0.1667, 0.4583], ["C", 0.3333, 0.5, 0.4583], ["C", 0.5, 0.8333, 0.4583], ["C", 0.5, 0.3333, 0.4583], ["C", 0.6667, 0.6667, 0.4583], ["C", 0.8333, 0.0, 0.4583], ["C", 0.6667, 0.1667, 0.4583], ["C", 0.8333, 0.5, 0.4583], ["C", 0.0, 0.8333, 0.4583], ["C", 0.0, 0.3333, 0.4583], ["Si", 0.1667, 0.6667, 0.4185], ["Si", 0.3333, 0.0, 0.4185], ["Si", 0.1667, 0.1667, 0.4185], ["Si", 0.3333, 0.5, 0.4185], ["Si", 0.5, 0.8333, 0.4185], ["Si", 0.5, 0.3333, 0.4185], ["Si", 0.6667, 0.6667, 0.4185], ["Si", 0.8333, 0.0, 0.4185], ["Si", 0.6667, 0.1667, 0.4185], ["Si", 0.8333, 0.5, 0.4185], ["Si", 0.0, 0.8333, 0.4185], ["Si", 0.0, 0.3333, 0.4185], ["C", 1.0, 0.5, 0.4054], ["C", 0.1667, 0.8333, 0.4054], ["C", 0.0, 0.0, 0.4054], ["C", 0.1667, 0.3333, 0.4054], ["C", 0.3333, 0.6667, 0.4054], ["C", 0.3333, 0.1667, 0.4054], ["C", 0.5, 0.5, 0.4054], ["C", 0.6667, 0.8333, 0.4054], ["C", 0.5, 1.0, 0.4054], ["C", 0.6667, 0.3333, 0.4054], ["C", 0.8333, 0.6667, 0.4054], ["C", 0.8333, 0.1667, 0.4054], ["Si", 1.0, 0.5, 0.3654], ["Si", 0.1667, 0.8333, 0.3654], ["Si", 0.0, 0.0, 0.3654], ["Si", 0.1667, 0.3333, 0.3654], ["Si", 0.3333, 0.6667, 0.3654], ["Si", 0.3333, 0.1667, 0.3654], ["Si", 0.5, 0.5, 0.3654], ["Si", 0.6667, 0.8333, 0.3654], ["Si", 0.5, 1.0, 0.3654], ["Si", 0.6667, 0.3333, 0.3654], ["Si", 0.8333, 0.6667, 0.3654], ["Si", 0.8333, 0.1667, 0.3654], ["C", 0.1667, 0.6667, 0.3521], ["C", 0.3333, 0.0, 0.3521], ["C", 0.1667, 0.1667, 0.3521], ["C", 0.3333, 0.5, 0.3521], ["C", 0.5, 0.8333, 0.3521], ["C", 0.5, 0.3333, 0.3521], ["C", 0.6667, 0.6667, 0.3521], ["C", 0.8333, 0.0, 0.3521], ["C", 0.6667, 0.1667, 0.3521], ["C", 0.8333, 0.5, 0.3521], ["C", 0.0, 0.8333, 0.3521], ["C", 0.0, 0.3333, 0.3521], ["H", 0.1667, 0.6667, 0.3296], ["H", 0.3333, 0.0, 0.3296], ["H", 0.1667, 0.1667, 0.3296], ["H", 0.3333, 0.5, 0.3296], ["H", 0.5, 0.8333, 0.3296], ["H", 0.5, 0.3333, 0.3296], ["H", 0.6667, 0.6667, 0.3296], ["H", 0.8333, 0.0, 0.3296], ["H", 0.6667, 0.1667, 0.3296], ["H", 0.8333, 0.5, 0.3296], ["H", 0.0, 0.8333, 0.3296], ["H", 0.0, 0.3333, 0.3296], ["Si", 0.9951, 0.4985, 0.9981], ["Si", 0.1649, 0.8311, 0.0019], ["Si", 0.9997, 0.9993, 0.0007], ["Si", 0.1627, 0.3306, 0.998], ["Si", 0.3338, 0.665, 0.0003], ["Si", 0.3325, 0.1639, 0.9988], ["Si", 0.4993, 0.4999, 0.0015], ["Si", 0.6667, 0.8347, 0.0015], ["Si", 0.5005, 0.0002, 0.0026], ["Si", 0.6685, 0.3335, 0.9984], ["Si", 0.8345, 0.6676, 0.9993], ["Si", 0.8311, 0.1634, 0.9982], ["C", 0.1654, 0.6631, 0.0123], ["C", 0.3325, 0.9987, 0.0136], ["C", 0.1667, 0.1664, 0.0124], ["C", 0.3306, 0.4973, 0.0132], ["C", 0.4992, 0.8316, 0.0143], ["C", 0.5004, 0.3321, 0.0121], ["C", 0.668, 0.668, 0.0131], ["C", 0.8333, 0.0002, 0.0131], ["C", 0.6685, 0.1683, 0.0131], ["C", 0.832, 0.5005, 0.0126], ["C", 0.9988, 0.8326, 0.0142], ["C", 0.9964, 0.3318, 0.0116], ["Si", 0.1662, 0.6652, 0.0528], ["Si", 0.3329, 0.0001, 0.0533], ["Si", 0.167, 0.1669, 0.0526], ["Si", 0.3321, 0.499, 0.0529], ["Si", 0.4996, 0.8325, 0.0537], ["Si", 0.5001, 0.3327, 0.0526], ["Si", 0.6675, 0.6672, 0.0532], ["Si", 0.8334, 0.0004, 0.0531], ["Si", 0.668, 0.1679, 0.0529], ["Si", 0.833, 0.4999, 0.0526], ["Si", 0.9994, 0.833, 0.0534], ["Si", 0.9988, 0.3328, 0.0521], ["C", 0.1667, 0.5, 0.0662], ["C", 0.3333, 0.8333, 0.0662], ["C", 0.1667, 1.0, 0.0662], ["C", 0.3333, 0.3333, 0.0662], ["C", 0.5, 0.6667, 0.0662], ["C", 0.5, 0.1667, 0.0662], ["C", 0.6667, 0.5, 0.0662], ["C", 0.8333, 0.8333, 0.0662], ["C", 0.6667, 1.0, 0.0662], ["C", 0.8333, 0.3333, 0.0662], ["C", 0.0, 0.6667, 0.0662], ["C", 0.0, 0.1667, 0.0662], ["Si", 0.1667, 0.5, 0.1062], ["Si", 0.3333, 0.8333, 0.1062], ["Si", 0.1667, 1.0, 0.1062], ["Si", 0.3333, 0.3333, 0.1062], ["Si", 0.5, 0.6667, 0.1062], ["Si", 0.5, 0.1667, 0.1062], ["Si", 0.6667, 0.5, 0.1062], ["Si", 0.8333, 0.8333, 0.1062], ["Si", 0.6667, 1.0, 0.1062], ["Si", 0.8333, 0.3333, 0.1062], ["Si", 0.0, 0.6667, 0.1062], ["Si", 0.0, 0.1667, 0.1062], ["C", 0.1667, 0.6667, 0.1195], ["C", 0.3333, 0.0, 0.1195], ["C", 0.1667, 0.1667, 0.1195], ["C", 0.3333, 0.5, 0.1195], ["C", 0.5, 0.8333, 0.1195], ["C", 0.5, 0.3333, 0.1195], ["C", 0.6667, 0.6667, 0.1195], ["C", 0.8333, 0.0, 0.1195], ["C", 0.6667, 0.1667, 0.1195], ["C", 0.8333, 0.5, 0.1195], ["C", 0.0, 0.8333, 0.1195], ["C", 0.0, 0.3333, 0.1195], ["Si", 0.1667, 0.6667, 0.1593], ["Si", 0.3333, 0.0, 0.1593], ["Si", 0.1667, 0.1667, 0.1593], ["Si", 0.3333, 0.5, 0.1593], ["Si", 0.5, 0.8333, 0.1593], ["Si", 0.5, 0.3333, 0.1593], ["Si", 0.6667, 0.6667, 0.1593], ["Si", 0.8333, 0.0, 0.1593], ["Si", 0.6667, 0.1667, 0.1593], ["Si", 0.8333, 0.5, 0.1593], ["Si", 0.0, 0.8333, 0.1593], ["Si", 0.0, 0.3333, 0.1593], ["C", 1.0, 0.5, 0.1724], ["C", 0.1667, 0.8333, 0.1724], ["C", 0.0, 0.0, 0.1724], ["C", 0.1667, 0.3333, 0.1724], ["C", 0.3333, 0.6667, 0.1724], ["C", 0.3333, 0.1667, 0.1724], ["C", 0.5, 0.5, 0.1724], ["C", 0.6667, 0.8333, 0.1724], ["C", 0.5, 1.0, 0.1724], ["C", 0.6667, 0.3333, 0.1724], ["C", 0.8333, 0.6667, 0.1724], ["C", 0.8333, 0.1667, 0.1724], ["Si", 1.0, 0.5, 0.2123], ["Si", 0.1667, 0.8333, 0.2123], ["Si", 0.0, 0.0, 0.2123], ["Si", 0.1667, 0.3333, 0.2123], ["Si", 0.3333, 0.6667, 0.2123], ["Si", 0.3333, 0.1667, 0.2123], ["Si", 0.5, 0.5, 0.2123], ["Si", 0.6667, 0.8333, 0.2123], ["Si", 0.5, 1.0, 0.2123], ["Si", 0.6667, 0.3333, 0.2123], ["Si", 0.8333, 0.6667, 0.2123], ["Si", 0.8333, 0.1667, 0.2123], ["C", 0.1667, 0.6667, 0.2256], ["C", 0.3333, 0.0, 0.2256], ["C", 0.1667, 0.1667, 0.2256], ["C", 0.3333, 0.5, 0.2256], ["C", 0.5, 0.8333, 0.2256], ["C", 0.5, 0.3333, 0.2256], ["C", 0.6667, 0.6667, 0.2256], ["C", 0.8333, 0.0, 0.2256], ["C", 0.6667, 0.1667, 0.2256], ["C", 0.8333, 0.5, 0.2256], ["C", 0.0, 0.8333, 0.2256], ["C", 0.0, 0.3333, 0.2256], ["H", 0.1667, 0.6667, 0.2482], ["H", 0.3333, 0.0, 0.2482], ["H", 0.1667, 0.1667, 0.2482], ["H", 0.3333, 0.5, 0.2482], ["H", 0.5, 0.8333, 0.2482], ["H", 0.5, 0.3333, 0.2482], ["H", 0.6667, 0.6667, 0.2482], ["H", 0.8333, 0.0, 0.2482], ["H", 0.6667, 0.1667, 0.2482], ["H", 0.8333, 0.5, 0.2482], ["H", 0.0, 0.8333, 0.2482], ["H", 0.0, 0.3333, 0.2482], ["O", 0.563, 0.9567, 0.9165], ["O", 0.6189, 0.9859, 0.8522], ["O", 0.8241, 0.1587, 0.6113], ["Pr", 0.3369, 0.9468, 0.9333], ["O", 0.7736, 0.6504, 0.682], ["O", 0.6647, 0.7465, 0.7671], ["O", 0.3395, 0.1567, 0.9645], ["Pr", 0.45, 0.1061, 0.6501], ["O", 0.2304, 0.5922, 0.765], ["O", 0.5906, 0.3788, 0.7381], ["O", 0.9287, 0.3972, 0.9127], ["O", 0.3173, 0.8007, 0.7129], ["Pr", 0.6453, 0.6238, 0.7254], ["O", 0.9198, 0.6532, 0.7997], ["O", 0.1517, 0.8286, 0.9674], ["O", 0.3962, 0.4341, 0.7146], ["O", 0.0045, 0.4953, 0.6141], ["O", 0.349, 0.6878, 0.6123], ["O", 0.4888, 0.485, 0.6118], ["Pr", 0.4393, 0.7624, 0.8808], ["O", 0.9932, 0.9833, 0.9661], ["Pr", 0.7245, 0.6735, 0.8868], ["Pr", 0.1745, 0.4981, 0.9285], ["O", 0.4541, 0.8712, 0.6588], ["O", 0.4077, 0.1495, 0.702], ["Pr", 0.9109, 0.8963, 0.779], ["Al", 0.946, 0.6735, 0.6904], ["O", 0.5148, 0.5935, 0.8586], ["O", 0.671, 0.063, 0.7326], ["Al", 0.9292, 0.7535, 0.8293], ["Al", 0.4992, 0.9513, 0.8232], ["O", 0.6777, 0.2674, 0.6672], ["Pr", 0.287, 0.3582, 0.8618], ["O", 0.9602, 0.7169, 0.8635], ["Al", 0.8265, 0.4364, 0.9385], ["O", 0.9647, 0.5278, 0.6764], ["Pr", 0.6668, 0.4834, 0.6435], ["O", 0.3709, 0.1889, 0.8477], ["Al", 0.287, 0.4175, 0.6851], ["O", 0.3653, 0.3516, 0.6603], ["O", 0.3514, 0.667, 0.9651], ["Pr", 0.3741, 0.1908, 0.7977], ["Pr", 0.101, 0.3511, 0.786], ["O", 0.6788, 0.3392, 0.9635], ["Pr", 0.9106, 0.1137, 0.7174], ["O", 0.971, 0.9492, 0.7331], ["Pr", 0.9985, 0.5189, 0.8686], ["O", 0.9323, 0.3346, 0.7437], ["O", 0.3318, 0.8789, 0.8429], ["Pr", 0.9107, 0.2865, 0.6491], ["O", 0.5042, 0.6353, 0.916], ["O", 0.8129, 0.136, 0.9631], ["O", 0.9327, 0.1015, 0.7986], ["Al", 0.51, 0.6699, 0.9511], ["O", 0.1722, 0.337, 0.6127], ["O", 0.0997, 0.3241, 0.6933], ["O", 0.241, 0.7407, 0.9062], ["Pr", 0.0264, 0.1089, 0.921], ["Pr", 0.5719, 0.1822, 0.8656], ["Al", 0.4221, 0.7636, 0.6893], ["O", 0.1797, 0.8487, 0.6128], ["O", 0.4648, 0.803, 0.8025], ["Pr", 0.4641, 0.3403, 0.9318], ["O", 0.9827, 0.4998, 0.9633], ["O", 0.0092, 0.0114, 0.6118], ["O", 0.7701, 0.3776, 0.8489], ["O", 0.9905, 0.6766, 0.7258], ["Pr", 0.1157, 0.5418, 0.7206], ["O", 0.0817, 0.9231, 0.8206], ["Pr", 0.6987, 0.2711, 0.7162], ["O", 0.2107, 0.5164, 0.8762], ["Pr", 0.1995, 0.9423, 0.7253], ["O", 0.0735, 0.8334, 0.673], ["O", 0.2975, 0.9183, 0.7682], ["O", 0.1541, 0.3279, 0.9641], ["Pr", 0.1879, 0.7281, 0.7993], ["Al", 0.0067, 0.8371, 0.9516], ["Pr", 0.1593, 0.6832, 0.6437], ["O", 0.6516, 0.8364, 0.9653], ["O", 0.5828, 0.4189, 0.8001], ["Al", 0.5062, 0.8451, 0.6248], ["O", 0.0782, 0.9154, 0.9186], ["Al", 0.6504, 0.9953, 0.9487], ["O", 0.4053, 0.1353, 0.9024], ["Pr", 0.5366, 0.6054, 0.8087], ["O", 0.338, 0.1836, 0.6127], ["O", 0.7196, 0.4797, 0.9146], ["Pr", 0.855, 0.017, 0.8471], ["Pr", 0.489, 0.8533, 0.7522], ["O", 0.5038, 0.9971, 0.6109], ["O", 0.2754, 0.1788, 0.7512], ["O", 0.861, 0.0625, 0.6712], ["Pr", 0.8915, 0.8881, 0.648], ["O", 0.0764, 0.1257, 0.8703], ["O", 0.2968, 0.5868, 0.6774], ["Pr", 0.7765, 0.389, 0.801], ["O", 0.2999, 0.3788, 0.8105], ["O", 0.8508, 0.6825, 0.9645], ["Al", 0.3242, 0.3349, 0.625], ["O", 0.5605, 0.1297, 0.8109], ["O", 0.8253, 0.6695, 0.6147], ["Al", 0.407, 0.2811, 0.726], ["O", 0.7804, 0.7827, 0.8304], ["O", 0.0359, 0.4712, 0.8172], ["O", 0.8144, 0.9131, 0.8934], ["O", 0.2508, 0.3203, 0.9122], ["O", 0.5549, 0.7634, 0.7099], ["O", 0.6507, 0.3172, 0.6123], ["Pr", 0.1846, 0.9693, 0.8682], ["O", 0.6582, 0.8342, 0.6139], ["O", 0.5069, 0.5195, 0.967], ["O", 0.511, 0.998, 0.9684]]}, "definitions": "The barrier for holes is the channel's valence edge less the insulator's, and that for electrons is the insulator's conduction edge less the channel's. By our own rule, the glass's valence edge passes over one filled level for every 20 anions, which in oxides usually puts it 0.2 to 0.7 eV under the highest, and with nitrogen can put it further. Its conduction edge passes over up to as many empty levels that are spread over fewer than ten atoms.", "run_times": ["r²SCAN and HSE06 on the channel's crystal in our DFT code (8 atoms): 8 s on 16 vCPUs (Intel Xeon).", "melt, quench and vibrations of the glass with PET-MAD, 6 runs (100 atoms): 1,704 to 2,248 s each on 4 vCPUs (AMD EPYC).", "r²SCAN relaxation of the glass in our DFT code, 6 runs (100 atoms): 174 to 504 s each on 16 vCPUs (AMD EPYC).", "levels of the glass in our DFT code, once with HSE06 and twice with dielectric-dependent PBE0, 6 runs (100 atoms): 369 to 970 s each on 16 vCPUs (AMD EPYC, Intel Xeon).", "melt and quench of the insulator on the channel with PET-MAD, 10 runs (280 atoms): 522 to 3,411 s each on 16 vCPUs (AMD EPYC, Intel Xeon).", "r²SCAN relaxation of the stack in our DFT code, 10 runs (376 atoms): 216 to 668 s each on 16 vCPUs (AMD EPYC, Intel Xeon)."]}